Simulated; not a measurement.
{"formula": "HgZn3S4", "space_group": "Pmn2_1", "property": "piezoelectric response", "method": {"name": "r²SCAN, from the Berry phases and stresses of strained cells, the Born charges and the vibrations at Γ, at 0 K", "program": "dft", "known_error": "In our tests of r²SCAN on three crystals like wurtzite, d₃₃ was 2 to 20% from the measured one, and a soft crystal's coefficients, or those whose electrons' and atoms' parts largely cancel, can be much further off."}, "notes": ["The coefficients are the independent ones of one domain, in Voigt's notation, with x along a and y in the plane of a and b. e is for a held strain, and d for a free crystal.", "The values leave out spin–orbit coupling.", "The remaining notes are on the crystal's structure and ground state.", "The gap in r²SCAN is typically 20 to 30% too narrow, by our tests."], "caution": "Some of these results are doubtful; see the notes after them.", "values": {"largest_longitudinal_e_C_per_m2": 0.29, "largest_longitudinal_d_pC_per_N": 3.7, "largest_shear_d_pC_per_N": 7.2, "size_of_hydrostatic_d_pC_per_N": 1.0, "largest_longitudinal_g_mV_m_per_N": 37.7, "largest_thickness_coupling_k2_percent": 0.6, "largest_shear_thickness_coupling_k2_percent": 1.6, "largest_clamped_film_e31f_C_per_m2": 0.33, "largest_harvesting_figure_GPa": 1.1, "e_C_per_m2": {"e15": -0.18, "e24": -0.18, "e31": -0.23, "e32": -0.23, "e33": 0.29}, "d_pC_per_N": {"d15": -7.2, "d24": -7.2, "d31": -2.3, "d32": -2.4, "d33": 3.7}, "elastic_constants_GPa": {"C11": 112, "C12": 56.8, "C13": 45.8, "C22": 112, "C23": 45.6, "C33": 137, "C44": 24.4, "C55": 24.5, "C66": 27.4}}, "structure": {"cell": {"a": 7.788, "b": 6.739, "c": 6.4}, "sites": [["Hg", "2a", 0, 0.1646, 0], ["Zn", "2a", 0, 0.8254, 0.495], ["Zn", "4b", 0.2494, 0.3358, 0.4933], ["S", "2a", 0, 0.1605, 0.3981], ["S", "2a", 0, 0.8086, 0.86], ["S", "4b", 0.2352, 0.657, 0.3584]], "relaxed_in": "r²SCAN", "starting_structure": "a calculated one from the Alexandria database"}, "ground_state": {"method": "r²SCAN", "program": "dft", "energy_above_hull_meV_per_atom": 16, "magnetic_order": "none"}, "notes_on_the_results": {"notes": ["The longitudinal e is largest in size along c, at +0.29 C/m². Of that, −0.80 comes from the electrons with the atoms held, and +1.09 from the atoms' shifts, to which the vibration at 245 cm⁻¹ (73% S and 24% Zn, by kinetic energy) gives +0.88.", "A plate's most nearly longitudinal thickness vibration has a coupling k² of up to 0.6%, with the plate's normal along c. Along it, the static permittivity with the cell held is 10.9, and the stiffness against stretching is 137 GPa. A shear thickness vibration's k² is up to 1.6%, with the normal along (x, y, z) = (0.00, 0.53, 0.85). Its motion is along (x, y, z) = (0.00, 0.92, −0.40), with an e of 0.23 C/m² in size and a stiffness at zero field of 34.8 GPa. The static permittivity along that normal is 10.6.", "In a film that its substrate holds in the plane, the transverse coefficient e₃₁,f, which is the charge on its faces for a stretch in the plane, is up to 0.33 C/m² in size, with the film's normal along c. With that normal, e₃₁,f is −0.33 C/m² for a stretch along (x, y, z) = (0.00, 1.00, 0.00), against −0.32 for one across that. Of the −0.33, +0.65 comes from the electrons with the atoms held, and −0.98 from the atoms' shifts, to which the vibration at 245 cm⁻¹ (73% S and 24% Zn, by kinetic energy) gives −0.80. The harvesting figure e₃₁,f²/ε is up to 1.1 GPa, with the normal along c, where the film's relative permittivity is 10.9.", "In size, the largest longitudinal d is 3.7 pC/N, along c. The largest voltage coefficient g of a plate with electrodes on its faces, which is d over the free crystal's permittivity, both along its normal, is 37.7 mV m/N, along c. The largest shear coefficient of any cut is 7.2 pC/N in size, with the field along b, and the shear in a plane that contains the field. The hydrostatic coefficient, which is the polarisation that an equal pressure on all sides gives, is 1.0 pC/N in size. For a field along the polar axis, in whichever sense gives the larger result, the least of the three principal strain coefficients is −2.4 pC/N.", "The electrons' and the atoms' parts largely cancel, so e and the figures that follow from it are rough."]}, "run_times": {"this_property": ["r²SCAN DFPT Γ-point phonons, permittivity and Born charges with their ground state (16 atoms, 48 k-points, further k-points of its own for the field's response): 1.8 min on 16 vCPUs (AMD EPYC).", "r²SCAN single point with Berry-phase polarisation (16 atoms, 5×5×5 k-mesh): 64 s on 4 vCPUs (AMD EPYC).", "r²SCAN single point with Berry-phase polarisation, 6 runs (16 atoms, 5×5×5 k-mesh): 36 to 54 s each on 16 vCPUs (AMD EPYC), summing to 4.7 min.", "Together these used 1.8 vCPU-hours."]}}